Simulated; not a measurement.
{"formula": "ZnAlCrS4", "space_group": "Imma", "property": "shifts of the vibrations at Γ with pressure", "method": {"name": "harmonic modes at Γ, from force constants by displacements in r²SCAN, in cells with 2% less and more volume, with the shape and atoms relaxed, in the same magnetic order", "program": "The DFT code, with our own scripts for the modes and their slopes", "known_error": "We haven't tested a magnet's slopes against measurement, but in 14 insulators without moments, half of 62 measured slopes, all under 10 cm⁻¹ per GPa, were met within 0.4."}, "notes": ["A Grüneisen parameter is −d ln ν/d ln V, and a slope is that times the frequency over the bulk modulus, both at zero pressure and 0 K.", "In our tests, two codes' Grüneisen parameters differed by up to 0.15 for lines above 170 cm⁻¹, and mostly by up to 0.4 for those from 90 to 150, and none under 90 was compared. For a line near 90 cm⁻¹ that pressure softens fast, they were −5.9 and −4.4.", "Polar modes are taken at their transverse frequencies.", "The remaining notes are on the crystal's structure and ground state.", "r²SCAN can choose the wrong magnetic order, or give one to a crystal that really has none."], "caution": "The crystal's structure or ground state is in some doubt; see the notes after the results.", "structure": {"cell": {"a": 7.068, "b": 7.078, "c": 10.013}, "sites": [["Zn", "4e", 0, 0.25, 0.6262], ["Al", "4c", 0.25, 0.25, 0.25], ["Cr", "4a", 0, 0, 0], ["S", "8h", 0, 0.0191, 0.2406], ["S", "8i", 0.2317, 0.25, 0.0099]], "relaxed_in": "r²SCAN", "starting_structure": "a calculated one from the Materials Project"}, "values": {"highest_mode_slope_cm-1_per_GPa": 7.1, "highest_mode_gruneisen_parameter": 1.6, "least_gruneisen_parameter_of_modes_from_50_cm-1": -0.2, "modes": [{"frequency_cm-1": 122, "symmetry": "B2u", "allowed_in": "infrared", "gruneisen_parameter": 0.1, "slope_cm-1_per_GPa": 0.1, "kinetic_energy_and_motion": "Zn 49%, S 25%, Cr 25%"}, {"frequency_cm-1": 124, "symmetry": "B3u", "allowed_in": "infrared", "gruneisen_parameter": 0.4, "slope_cm-1_per_GPa": 0.5, "kinetic_energy_and_motion": "Zn 52%, S 28%, Al 19%"}, {"frequency_cm-1": 128, "symmetry": "B1u", "allowed_in": "infrared", "gruneisen_parameter": 0.5, "slope_cm-1_per_GPa": 0.6, "kinetic_energy_and_motion": "Zn 52%, S 26%"}, {"frequency_cm-1": 131, "symmetry": "B2g", "allowed_in": "Raman", "gruneisen_parameter": 1.1, "slope_cm-1_per_GPa": 1.5, "kinetic_energy_and_motion": "Zn 87%"}, {"frequency_cm-1": 132, "symmetry": "Ag", "allowed_in": "Raman", "gruneisen_parameter": 1.1, "slope_cm-1_per_GPa": 1.5, "kinetic_energy_and_motion": "Zn 86%"}, {"frequency_cm-1": 133, "symmetry": "B3g", "allowed_in": "Raman", "gruneisen_parameter": 0.9, "slope_cm-1_per_GPa": 1.3, "kinetic_energy_and_motion": "Zn 85%, S 15%"}, {"frequency_cm-1": 142, "symmetry": "B3u", "allowed_in": "infrared", "gruneisen_parameter": -0.2, "slope_cm-1_per_GPa": -0.3, "kinetic_energy_and_motion": "S 46%, Al 37%, Cr 17%"}, {"frequency_cm-1": 143, "symmetry": "B2u", "allowed_in": "infrared", "gruneisen_parameter": -0.1, "slope_cm-1_per_GPa": -0.2, "kinetic_energy_and_motion": "Cr 47%, S 43%"}, {"frequency_cm-1": 144, "symmetry": "Au", "allowed_in": "neither Raman nor infrared", "gruneisen_parameter": -0.1, "slope_cm-1_per_GPa": -0.1, "kinetic_energy_and_motion": "S 44%, Cr 30%, Al 26%"}, {"frequency_cm-1": 201, "symmetry": "Au", "allowed_in": "neither Raman nor infrared", "gruneisen_parameter": 0.46, "slope_cm-1_per_GPa": 1.0, "kinetic_energy_and_motion": "Al 42%, Cr 35%, S 22%"}, {"frequency_cm-1": 208, "symmetry": "B1u", "allowed_in": "infrared", "gruneisen_parameter": 0.48, "slope_cm-1_per_GPa": 1.1, "kinetic_energy_and_motion": "Cr 47%, Al 31%, S 22%"}, {"frequency_cm-1": 212, "symmetry": "B1g", "allowed_in": "Raman", "gruneisen_parameter": 1.28, "slope_cm-1_per_GPa": 2.9, "kinetic_energy_and_motion": "S 100%"}, {"frequency_cm-1": 223, "symmetry": "B2g", "allowed_in": "Raman", "gruneisen_parameter": 1.29, "slope_cm-1_per_GPa": 3.0, "kinetic_energy_and_motion": "S 99%"}, {"frequency_cm-1": 237, "symmetry": "B3g", "allowed_in": "Raman", "gruneisen_parameter": 1.24, "slope_cm-1_per_GPa": 3.1, "kinetic_energy_and_motion": "S 99%"}, {"frequency_cm-1": 243, "symmetry": "Ag", "allowed_in": "Raman", "gruneisen_parameter": 1.15, "slope_cm-1_per_GPa": 2.9, "kinetic_energy_and_motion": "S 99%"}, {"frequency_cm-1": 253, "symmetry": "B1g", "allowed_in": "Raman", "gruneisen_parameter": 1.05, "slope_cm-1_per_GPa": 2.8, "kinetic_energy_and_motion": "S 100%"}, {"frequency_cm-1": 268, "symmetry": "B3u", "allowed_in": "infrared", "gruneisen_parameter": 1.37, "slope_cm-1_per_GPa": 3.9, "kinetic_energy_and_motion": "S 38%, Zn 23%, Cr 22%; stretches Zn–S"}, {"frequency_cm-1": 274, "symmetry": "B1u", "allowed_in": "infrared", "gruneisen_parameter": 1.44, "slope_cm-1_per_GPa": 4.2, "kinetic_energy_and_motion": "S 39%, Zn 21%, Al 20%; stretches Zn–S"}, {"frequency_cm-1": 275, "symmetry": "B2u", "allowed_in": "infrared", "gruneisen_parameter": 1.54, "slope_cm-1_per_GPa": 4.5, "kinetic_energy_and_motion": "S 43%, Zn 26%, Cr 18%; stretches Zn–S"}, {"frequency_cm-1": 283, "symmetry": "B3g", "allowed_in": "Raman", "gruneisen_parameter": 1.57, "slope_cm-1_per_GPa": 4.7, "kinetic_energy_and_motion": "S 91%"}, {"frequency_cm-1": 291, "symmetry": "Ag", "allowed_in": "Raman", "gruneisen_parameter": 1.45, "slope_cm-1_per_GPa": 4.4, "kinetic_energy_and_motion": "S 93%"}, {"frequency_cm-1": 293, "symmetry": "B2g", "allowed_in": "Raman", "gruneisen_parameter": 1.42, "slope_cm-1_per_GPa": 4.4, "kinetic_energy_and_motion": "S 93%"}, {"frequency_cm-1": 308, "symmetry": "Au", "allowed_in": "neither Raman nor infrared", "gruneisen_parameter": 1.58, "slope_cm-1_per_GPa": 5.1, "kinetic_energy_and_motion": "S 59%, Cr 34%"}, {"frequency_cm-1": 309, "symmetry": "B3u", "allowed_in": "infrared", "gruneisen_parameter": 1.79, "slope_cm-1_per_GPa": 5.8, "kinetic_energy_and_motion": "S 55%, Al 35%; stretches Al–S"}, {"frequency_cm-1": 311, "symmetry": "B2u", "allowed_in": "infrared", "gruneisen_parameter": 1.57, "slope_cm-1_per_GPa": 5.1, "kinetic_energy_and_motion": "S 57%, Cr 30%"}, {"frequency_cm-1": 325, "symmetry": "B1u", "allowed_in": "infrared", "gruneisen_parameter": 1.64, "slope_cm-1_per_GPa": 5.6, "kinetic_energy_and_motion": "S 75%; stretches Al–S"}, {"frequency_cm-1": 326, "symmetry": "B2u", "allowed_in": "infrared", "gruneisen_parameter": 1.38, "slope_cm-1_per_GPa": 4.7, "kinetic_energy_and_motion": "Cr 47%, S 46%"}, {"frequency_cm-1": 329, "symmetry": "Au", "allowed_in": "neither Raman nor infrared", "gruneisen_parameter": 1.79, "slope_cm-1_per_GPa": 6.2, "kinetic_energy_and_motion": "S 74%, Al 25%; stretches Al–S"}, {"frequency_cm-1": 333, "symmetry": "B1u", "allowed_in": "infrared", "gruneisen_parameter": 1.15, "slope_cm-1_per_GPa": 4.0, "kinetic_energy_and_motion": "Cr 60%, S 40%"}, {"frequency_cm-1": 341, "symmetry": "B3u", "allowed_in": "infrared", "gruneisen_parameter": 1.62, "slope_cm-1_per_GPa": 5.8, "kinetic_energy_and_motion": "Al 50%, S 37%; stretches Al–S"}, {"frequency_cm-1": 341, "symmetry": "B1u", "allowed_in": "infrared", "gruneisen_parameter": 1.05, "slope_cm-1_per_GPa": 3.8, "kinetic_energy_and_motion": "S 50%, Al 47%"}, {"frequency_cm-1": 345, "symmetry": "B3g", "allowed_in": "Raman", "gruneisen_parameter": 1.57, "slope_cm-1_per_GPa": 5.7, "kinetic_energy_and_motion": "S 95%; stretches Zn–S"}, {"frequency_cm-1": 346, "symmetry": "Ag", "allowed_in": "Raman", "gruneisen_parameter": 1.6, "slope_cm-1_per_GPa": 5.8, "kinetic_energy_and_motion": "S 95%; stretches Zn–S"}, {"frequency_cm-1": 347, "symmetry": "B2g", "allowed_in": "Raman", "gruneisen_parameter": 1.59, "slope_cm-1_per_GPa": 5.8, "kinetic_energy_and_motion": "S 95%; stretches Zn–S"}, {"frequency_cm-1": 391, "symmetry": "B3u", "allowed_in": "infrared", "gruneisen_parameter": 1.54, "slope_cm-1_per_GPa": 6.3, "kinetic_energy_and_motion": "S 49%, Al 32%, Cr 19%; stretches Al–S"}, {"frequency_cm-1": 392, "symmetry": "B1u", "allowed_in": "infrared", "gruneisen_parameter": 1.51, "slope_cm-1_per_GPa": 6.2, "kinetic_energy_and_motion": "S 52%, Al 27%, Cr 21%; stretches Al–S"}, {"frequency_cm-1": 399, "symmetry": "Ag", "allowed_in": "Raman", "gruneisen_parameter": 1.36, "slope_cm-1_per_GPa": 5.7, "kinetic_energy_and_motion": "S 100%; stretches Zn–S"}, {"frequency_cm-1": 404, "symmetry": "B2u", "allowed_in": "infrared", "gruneisen_parameter": 1.42, "slope_cm-1_per_GPa": 6.0, "kinetic_energy_and_motion": "Al 47%, S 39%; stretches Al–S"}, {"frequency_cm-1": 421, "symmetry": "B1u", "allowed_in": "infrared", "gruneisen_parameter": 1.6, "slope_cm-1_per_GPa": 7.1, "kinetic_energy_and_motion": "S 50%, Al 45%; stretches Al–S"}], "bulk_modulus_GPa": 95, "percent_change_of_axes_for_1_percent_of_volume": {"a": 0.34, "b": 0.34, "c": 0.32}}, "ground_state": {"method": "r²SCAN", "program": "dft", "energy_above_hull_meV_per_atom": 0, "magnetic_order": "antiferromagnetic"}, "notes_on_the_results": {"notes": ["A separate calculation of its harmonic spectrum, by frozen waves, found no imaginary mode at its own wavevectors.", "The remaining notes are on the crystal's structure and ground state.", "Without a U, the gap in r²SCAN of a compound with moments on an open d shell can be several times too narrow."]}, "run_times": {"this_property": ["r²SCAN relaxation in a fixed cell, 6 runs (28 atoms, 72 k-points, spin-polarised): from 26 s to 44 s (both of those: 2 steps) on 16 vCPUs (AMD EPYC), summing to 3.6 min.", "r²SCAN finite-difference Γ-point phonons with their ground state, 3 runs (28 atoms, 36 k-points, spin-polarised): 3.0 to 9.4 min each on 16 vCPUs, summing to 20 min.", "Together these used 6.2 vCPU-hours."]}}